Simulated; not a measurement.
{"formula": "Al2C", "space_group": "P-3m1", "property": "relaxed structure and formation energy", "method": {"name": "r²SCAN", "program": "dft", "known_error": "On alloys and other crystals with few anions or none in our tests, it missed measured formation enthalpies by 0.05 eV per atom and volumes by 1.5% on average. Its competing phases and elements may have used any of our builds. Put on one zero, their energies agreed within 0.13 meV per atom in nine of ten, but about one magnetic run in fifty ended in another state."}, "notes": ["A learned potential took the relaxation's first steps, and DFT finished it. No distortion of lower symmetry was looked for, except any that an order of spins or orbitals brings, so the crystal may be unstable against one.", "The hull is built from a list of measured and predicted phases of these elements, in the same method. Most of those were relaxed by a learned potential and then loosely by DFT, which in a few left the potential's cell as it was.", "The states at the Fermi level are averaged over about 0.1 eV.", "The formation energy is relative to fcc Al and graphite.", "Our list of phases has no other structure of this formula, so none was compared."], "values": {"formation_energy_eV_per_atom": -0.053, "energy_above_hull_meV_per_atom": 118, "cohesive_energy_eV_per_atom": 4.99, "band_gap_eV": 0.0, "states_at_fermi_level_per_eV_per_atom": 0.14, "unenhanced_sommerfeld_coefficient_mJ_per_K2_per_mol_of_atoms": 0.32, "density_g_per_cm3": 2.98, "volume_Å3_per_atom": 12.24, "magnetic_order": "none", "dimensions_of_bonding": 3, "is_polar": false, "nearest_neighbours_Å": {"Al–C": 2.06}, "neighbours": {"Al": "3 C at 2.06 Å [AlC₃, with angles of 97°]", "C": "6 Al at 2.06 Å [CAl₆ octahedron, angles 83 to 97°]"}, "shortest_distances_of_other_pairs_Å": {"Al–Al": 2.73}, "lowest_mixture_of_other_formulas": [{"formula": "Al4C3", "space_group": "R-3m", "share_of_atoms": 0.778, "formation_energy_eV_per_atom": -0.22, "structure_is_from": "the Materials Project"}, {"formula": "Al", "share_of_atoms": 0.222}], "energy_above_that_mixture_meV_per_atom": 118}, "structure": {"cell": {"a": 3.076, "c": 4.482}, "sites": [["Al", "2d", "1/3", "2/3", 0.2312], ["C", "1a", 0, 0, 0]], "relaxed_in": "r²SCAN", "before_relaxation": {"source": "a calculated one from the Open Quantum Materials Database", "space_group": "P-3m1", "cell": {"a": 3.102, "c": 4.441}, "sites": [["Al", "2d", "1/3", "2/3", 0.2347], ["C", "1a", 0, 0, 0]]}}, "notes_on_the_results": {"notes": ["Through its 3 C, Al shares edges with 3 Al, and corners with 9 Al (Al–C–Al 97 to 180°).", "The strongest bonds, judged by their lengths, form layers, but the longer bonds between those, of which the shortest is Al–Al at 2.99 Å, add up to enough for the network to count as three-dimensional. They wouldn't if all were about 0.1 Å longer, so calling it three-dimensional says little about how firmly the layers hold.", "No moments survive from a start with parallel spins."]}, "run_times": {"relaxation_and_ground_state": ["The learned potential PET-MAD, first guess at the structure, which DFT may not use (3 atoms): 13 s on 4 vCPUs (AMD EPYC).", "r²SCAN single point, 3 runs (3 atoms): from 5 s (288 k-points, spin-polarised) to 7 s (972 k-points, spin-polarised, light settings) on 4 vCPUs (AMD EPYC), summing to 17 s.", "r²SCAN relaxation (3 atoms, 1,152 k-points, 7 steps): 9 s on 4 vCPUs (AMD EPYC).", "r²SCAN relaxation (3 atoms, 7,260 k-points, 5 steps): 7 s on 16 vCPUs (AMD EPYC).", "r²SCAN single point with band energies (3 atoms, 1,521 k-points, bands at 669 k-points): 8 s on 4 vCPUs (AMD EPYC).", "Together these used 5.0 vCPU-minutes."]}}